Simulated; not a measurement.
{"formula": "Cs2MgGe3Se8", "space_group": "P2_12_12_1", "property": "the gap and the moments in a hybrid functional", "method": {"name": "a hybrid functional, starting from the crystal as relaxed in r²SCAN+rVV10", "program": "dft", "settings": {"hybrid": "B3LYP"}, "run_in": "B3LYP", "as_run": ["The DFT code calculated the crystal as relaxed in r²SCAN+rVV10, with no atom moved, in B3LYP, which has 20% exact exchange at every range, with parameters fitted to molecules."], "in_general": "Bands and any moments are made self-consistent in the hybrid from the ground state's magnetic order, with atoms held and without spin–orbit coupling. The less a crystal screens, the more exact exchange it needs. In our tests against 125 nonmagnetic solids' measured gaps, HSE06 was mostly nearer where PBE0 gave under 5 eV, which averaged 0.5 too wide. PBE0 was nearer above. Beyond 6.5 eV both fell short. The DFT code gives the levels and the moments, and our own scripts find the band edges among them."}, "notes": ["The DFT code calculated the crystal as relaxed in r²SCAN+rVV10, with no atom moved, in B3LYP, which has 20% exact exchange at every range, with parameters fitted to molecules."], "values": {"band_gap_by_B3LYP_in_eV": 2.8}, "structure": {"cell": {"a": 7.677, "b": 12.608, "c": 17.796}, "sites": [["Cs", "4a", 0.2292, 0.1865, 0.3487], ["Cs", "4a", 0.243, 0.122, 0.947], ["Mg", "4a", 0.0151, 0.0013, 0.6531], ["Ge", "4a", 0.0136, 0.5252, 0.3459], ["Ge", "4a", 0.2363, 0.5527, 0.6767], ["Ge", "4a", 0.241, 0.5614, 0.0168], ["Se", "4a", -0.0026, 0.4007, 0.4496], ["Se", "4a", 0.0066, 0.9105, 0.2632], ["Se", "4a", 0.0074, 0.1247, 0.7679], ["Se", "4a", 0.0145, 0.1226, 0.5361], ["Se", "4a", 0.2203, 0.3688, 0.6409], ["Se", "4a", 0.2321, 0.1324, 0.151], ["Se", "4a", 0.2342, 0.3774, 0.0512], ["Se", "4a", 0.2397, 0.3703, 0.8427]], "relaxed_in": "r²SCAN+rVV10", "starting_structure": "a measured one from the Crystallography Open Database"}, "notes_on_the_results": {"notes": ["Band gap (B3LYP): 2.80 eV, direct, at Γ. r²SCAN+rVV10's own gap is 1.88 eV, and direct."]}, "run_times": {"this_calculation": ["B3LYP single point with band energies (56 atoms, 4 k-points, bands at 3 k-points): 11 min on 32 vCPUs (Intel Xeon)."]}}